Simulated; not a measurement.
{"subject": "A step of wet etching: the Ge–Si bond of GeH(SiH₃)(OH)–SiH₃, attacked in water by peracetic acid with HF, as an oxidant, with 3 further water molecules", "context": "The cluster is a free molecule that stands for one site of SiGe, with no lattice to hold it. The etchant is met in mixtures of HF, H₂O₂ and acetic acid. Clusters and etchants are crossed systematically, so this needn't be a workable etch, and one step's rate isn't a film's etch rate.", "cluster_smiles": "[OH][GeH:1]([SiH3])[SiH3:2]", "etchant_smiles": "[OH:3][O:4]C(C)=O.F", "numbered_atoms": "1 is the centre, 2 leaves it, and 3 or an atom like it attacks, and parts from 4. Protons on N, O, S and halogens are free to move, so the names are of the starting forms.", "total_charge": 0, "method": {"search": "A learned potential (OrbMol-v2), with a correction for the solvent that we fitted to DFT, searched at random for the complexes, intermediates and saddles, with protons passing directly or by way of the other molecules. It kept only paths on which the named etchant breaks the named bond, though a water may bind the centre too, and which leave the cluster's other bonds whole. So an attack by another of the molecules, on another bond or on a capping group may be faster. Most of that search ran on a quicker network that we taught to copy the potential, which then refined the lowest. All structures are closed shells, so no path by way of radicals, or of the solid's own electrons and holes, was searched.", "structures_and_vibrations": "B3LYP-D4 in PySCF, in a C-PCM continuum of water with SMD's radii (but at least 2 Å for metals), then converged the lowest candidates, followed each saddle downhill to both its ends by relaxations in short steps, and gave the vibrations, by differences of its forces. Its basis is def2-SVP on H to F, and def2-TZVP on heavier atoms without the main groups' f functions, with diffuse functions on N, chalcogens and halogens. Every structure, vibration and energy here is from DFT or beyond. ", "energies": "Final energies are single points by PySCF, in the def2-TZVPD basis with density fitting, in SMD's continuum of water at 25 °C, with SMD18's radii for Br and I and at least 2 Å for each metal. Elements past Kr have def2's scalar-relativistic core potentials, and there is no other relativity, no spin–orbit coupling and no counterpoise correction. The second continuum is C-PCM, with 1.2 times the van der Waals radii (1.32 Å for H, and at least 2.4 Å for metals) and no surface tensions. The values in a vacuum are on the same structures. There most ions with two or more negative charges don't bind their last electrons, which only the basis holds in. CCSD(T) is a composite estimate of its basis limit in a vacuum, with ωB97M-V's solvation energy added: Hartree–Fock in quadruple zeta, MP2's correlation extrapolated from triple and quadruple zeta (both by PySCF), and Psi4's DLPNO-CCSD(T) less its local MP2 in triple zeta, with its normal cut-offs, but for a tight one on pairs and looser ones on triples. The bases are jun-cc-pV(n+d)Z for H, B to F and Al to Cl, cc-pwCVnZ for the d block, and aug-cc-pwCVnZ less its highest diffuse shell for the heavier p block, with core potentials from Cu on. The d block's outer cores and the heavier p block's d shells are correlated, and other cores are frozen. On 14 small reactions of ours, the local approximation was 0.014 eV (0.6% of their mean size) from canonical CCSD(T) on average, and at most 0.04 eV (3%), and bound every complex a little too weakly.", "charges_and_bond_orders": "Charges, Wiberg's bond orders (both in intrinsic atomic orbitals) and frontier levels are ωB97M-V's in SMD. Atoms are numbered by their lines in that point's own structure, and angles are in degrees.", "free_energies": "A free energy adds to each method's energy the zero-point and thermal terms of a rigid rotor and harmonic oscillator, with Grimme's free-rotor entropy for soft modes, at 1 mol/L. Each state is the lowest arrangement that was found for it, with no symmetry number or entropy of conformers, so values are for one bond. Changes of conformer and of hydrogen bonds, the moves of protons away from an intermediate's centre or within the reactants' and products' complexes, and a metal's uptake of water are all taken to be fast.", "barriers_and_rates": "The barrier is the largest rise in free energy along the path, from the separate reactants, their complex, or any intermediate that is reached before that rise's top. B3LYP-D4, with estimated thermal terms, judges which minima off the path are so reached. But where such a minimum seemed deep enough to raise the barrier, and its way in lay within about 30 kJ/mol of that top, ωB97M-V at 25 °C settles it for all methods. Every method's barrier is along the path that is lowest by ωB97M-V, which needn't be its own lowest. Rates are Eyring's, with no tunnelling or recrossing. The continuum is that of pure water at 25 °C at every temperature, which is a rough stand-in for a hot or concentrated bath, and its own entropy is counted in the energy. Bringing molecules together costs a gas's entropy here, so a barrier from the separate reactants probably grows too fast with temperature, by roughly 15 kJ/mol in 100 K, and these rates give no reliable activation energy."}, "known_errors": "These calculations missed their check against measurements, in every method. On 31 measured rates of molecules in water, ωB97M-V's barriers are 13 kJ/mol (17%) off on average, which is over a hundredfold in rate. It orders 49 of 53 clearly different pairs of molecules' rates rightly, but its differences are about as far off as the measured ones are large. Against 19 etch rates of Si, Ge and their compounds, each taken as one site's barrier, it's 27 kJ/mol (30%) off, and orders only 16 of 21 clear pairs rightly, so it doesn't predict selectivities. Its 22 activation energies are 30 kJ/mol (51%) too low on average. No molecule tested an oxidation, fluoride's attack on Si, or any bond of Si or Ge but Si–O, and nothing tested HfO₂, ZrO₂, a low-k film or any III–V compound but AlN. For bonds of Ge, ωB97M-V rightly makes SiGe slower than Si in TMAH, but with a barrier 40 kJ/mol (46%) too high. That of Ge in H₂O₂ is 57 (83%) too high, which wrongly makes it slower than Si there, though it really etches far faster. In our oxidations by peroxides, ωB97M-V is on average 14 kJ/mol (about 12% of the barrier) above CCSD(T) at 100 highest saddles whose O–O is over 1.7 Å, by up to 49, but on average level with it at 292 shorter ones. So a barrier with a long O–O is probably too high, and its choice between two mechanisms with unlike O–O lengths is unreliable. The products' complex is the lowest oxidised form that was found, which may lie further steps beyond the last saddle. In our own tests, three new searches in place of the one, with an earlier and less thorough way of following them up, moved 102 barriers by 4 kJ/mol (6%) on average, 13 of them by over 10, and by at most 26. Converging and vibrating the structures again in a triple-zeta basis on every atom moved 21 smaller cases' barriers by 1.2 kJ/mol (1.4%) on average, and by at most 4. The forces leave out the grid's response. Adding it, on a finer grid, moved 34 structures' free energies by 0.3 kJ/mol on average (0.4% of a typical barrier), and by at most 3.", "separate_reactants": {"about": "The zero of every level is the cluster alone at 1 mol/L, and the etchant together with its waters at 1 mol/L, each in the continuum. That leaves out the coming together of C₂H₄O₃ and HF from a dilute bath, whose free energy is +7 kJ/mol by ωB97M-V at 1 mol/L, from three waters round each.", "cluster": {"centre": "Ge2", "centre's_charge": 0.5, "centre's_neighbours": [{"atoms": "Ge2–Si4", "group": "SiH₃, which leaves", "length_ang": 2.402, "bond_order": 0.96, "charge": 0.42}, {"atoms": "Ge2–O1", "group": "OH", "length_ang": 1.845, "bond_order": 0.73, "charge": -0.89, "hydrogen_bonds_accepted": 0, "angle_from_the_leaving_atom": 108}, {"atoms": "Ge2–Si3", "group": "SiH₃", "length_ang": 2.402, "bond_order": 0.96, "charge": 0.42, "angle_from_the_leaving_atom": 115}, {"atoms": "Ge2–H6", "group": "H", "length_ang": 1.542, "bond_order": 0.95, "charge": -0.08, "angle_from_the_leaving_atom": 112}], "highest_filled_eV": -9.269, "lowest_empty_eV": 0.856}, "etchant_with_its_waters": {"molecules": "C₂H₄O₃ + HF + 3 H₂O", "highest_filled_eV": -11.069}}, "mechanism": "oxidation in several steps", "lowest_path_found": [{"point": "the reactants' complex", "molecules": "C₂H₄O₃ + GeSi₂H₉O⁺ + F⁻ + 3 H₂O", "free_energy_at_25_C_kJ_per_mol": {"ωB97M-V": 19.9, "PBE0-D3(BJ)": 17.0, "r²SCAN-D4": 18.3, "LC-ωPBE-D3(BJ)": 17.1, "ωB97M-V in C-PCM": 26.7}, "energy_without_thermal_terms_by_ωB97M-V_kJ_per_mol": -39.3, "centre": "Ge2", "centre's_charge": 0.46, "centre's_neighbours": [{"atoms": "Ge2–Si4", "group": "SiH₃, which leaves", "length_ang": 2.397, "bond_order": 0.98, "charge": 0.46}, {"atoms": "Ge2–O1", "group": "OH₂", "length_ang": 1.893, "bond_order": 0.62, "charge": -0.7, "hydrogen_bonds_accepted": 0, "angle_from_the_leaving_atom": 103}, {"atoms": "Ge2–Si3", "group": "SiH₃", "length_ang": 2.397, "bond_order": 0.98, "charge": 0.45, "angle_from_the_leaving_atom": 119}, {"atoms": "Ge2–H15", "group": "H", "length_ang": 1.543, "bond_order": 0.95, "charge": -0.07, "angle_from_the_leaving_atom": 113}]}, {"point": "saddle 1", "what": "Between the two ends of its descents, Si4–O5 forms, H22 moves from O5 to O11, H26 moves from O11 to F10 and H27 moves from F10 to O1.", "unstable_mode_per_cm": "143i", "that_mode_mostly_changes": ["O5–H22", "F10–H26", "Si4–O5", "O11–H26", "F10–H27"], "free_energy_at_25_C_kJ_per_mol": {"ωB97M-V": 66.1, "PBE0-D3(BJ)": 60.7, "r²SCAN-D4": 54.7, "LC-ωPBE-D3(BJ)": 65.1, "ωB97M-V in C-PCM": 73.8}, "energy_without_thermal_terms_by_ωB97M-V_kJ_per_mol": 10.9, "centre": "Ge2", "centre's_charge": 0.41, "centre's_neighbours": [{"atoms": "Ge2–Si4", "group": "SiH₃(O), which leaves", "length_ang": 2.406, "bond_order": 0.92, "charge": 0.54}, {"atoms": "Ge2–O1", "group": "OH₂", "length_ang": 1.93, "bond_order": 0.58, "charge": -0.69, "hydrogen_bonds_accepted": 0, "angle_from_the_leaving_atom": 115}, {"atoms": "Ge2–Si3", "group": "SiH₃", "length_ang": 2.403, "bond_order": 0.98, "charge": 0.45, "angle_from_the_leaving_atom": 118}, {"atoms": "Ge2–H15", "group": "H", "length_ang": 1.545, "bond_order": 0.95, "charge": -0.07, "angle_from_the_leaving_atom": 111}], "other_changing_bonds": [{"atoms": "O1–H27", "length_ang": 1.022, "bond_order": 0.65}, {"atoms": "Si4–O5", "length_ang": 2.126, "bond_order": 0.23}, {"atoms": "O5–H22", "length_ang": 1.436, "bond_order": 0.24}, {"atoms": "F10–H26", "length_ang": 1.249, "bond_order": 0.32}, {"atoms": "F10–H27", "length_ang": 1.473, "bond_order": 0.18}, {"atoms": "O11–H22", "length_ang": 1.062, "bond_order": 0.59}, {"atoms": "O11–H26", "length_ang": 1.117, "bond_order": 0.52}]}, {"point": "intermediate 1", "what": "an intermediate with the bond whole", "molecules": "GeSi₂C₂H₁₂O₄ + HF + 3 H₂O", "free_energy_at_25_C_kJ_per_mol": {"ωB97M-V": 61.6, "PBE0-D3(BJ)": 57.3, "r²SCAN-D4": 51.1, "LC-ωPBE-D3(BJ)": 65.9, "ωB97M-V in C-PCM": 66.9}, "energy_without_thermal_terms_by_ωB97M-V_kJ_per_mol": 4.6, "centre": "Ge2", "centre's_charge": 0.37, "centre's_neighbours": [{"atoms": "Ge2–Si4", "group": "SiH₃(O), which leaves", "length_ang": 2.415, "bond_order": 0.87, "charge": 0.6}, {"atoms": "Ge2–O1", "group": "OH₂", "length_ang": 1.956, "bond_order": 0.55, "charge": -0.69, "hydrogen_bonds_accepted": 0, "angle_from_the_leaving_atom": 118}, {"atoms": "Ge2–Si3", "group": "SiH₃", "length_ang": 2.404, "bond_order": 0.98, "charge": 0.45, "angle_from_the_leaving_atom": 118}, {"atoms": "Ge2–H15", "group": "H", "length_ang": 1.547, "bond_order": 0.95, "charge": -0.07, "angle_from_the_leaving_atom": 110}]}, {"point": "saddle 2", "what": "Between the two ends of its descents, Ge2–O5 forms, Ge2–Si4 breaks, O5–O6 breaks, H27 moves from O1 to F10, H28 moves from O11 to O12 and H30 moves from O12 to O6.", "unstable_mode_per_cm": "467i", "that_mode_mostly_changes": ["O5–O6", "Ge2–O5"], "free_energy_at_25_C_kJ_per_mol": {"ωB97M-V": 81.1, "PBE0-D3(BJ)": 66.3, "r²SCAN-D4": 38.7, "LC-ωPBE-D3(BJ)": 99.4, "ωB97M-V in C-PCM": 83.5}, "energy_without_thermal_terms_by_ωB97M-V_kJ_per_mol": 21.0, "centre": "Ge2", "centre's_charge": 0.36, "centre's_neighbours": [{"atoms": "Ge2–Si4", "group": "SiH₃(O), which leaves", "length_ang": 2.482, "bond_order": 0.71, "charge": 0.7}, {"atoms": "Ge2–O1", "group": "OH₂", "length_ang": 1.959, "bond_order": 0.54, "charge": -0.69, "hydrogen_bonds_accepted": 0, "angle_from_the_leaving_atom": 126}, {"atoms": "Ge2–Si3", "group": "SiH₃", "length_ang": 2.407, "bond_order": 0.98, "charge": 0.43, "angle_from_the_leaving_atom": 112}, {"atoms": "Ge2–O5", "group": "O(O)(Si)", "length_ang": 2.68, "bond_order": 0.15, "charge": -0.54, "hydrogen_bonds_accepted": 1, "angle_from_the_leaving_atom": 41}, {"atoms": "Ge2–H15", "group": "H", "length_ang": 1.548, "bond_order": 0.95, "charge": -0.07, "angle_from_the_leaving_atom": 111}], "other_changing_bonds": [{"atoms": "O1–H27", "length_ang": 1.034, "bond_order": 0.63}, {"atoms": "Si4–O5", "length_ang": 1.805, "bond_order": 0.44}, {"atoms": "O5–O6", "length_ang": 1.594, "bond_order": 0.79}, {"atoms": "F10–H27", "length_ang": 1.434, "bond_order": 0.2}]}, {"point": "the products' complex", "molecules": "GeSi₂H₈O₂ + C₂H₄O₂ + HF + 3 H₂O", "free_energy_at_25_C_kJ_per_mol": {"ωB97M-V": -437.4, "PBE0-D3(BJ)": -420.2, "r²SCAN-D4": -426.3, "LC-ωPBE-D3(BJ)": -435.0, "ωB97M-V in C-PCM": -435.1}, "energy_without_thermal_terms_by_ωB97M-V_kJ_per_mol": -503.6, "centre": "Ge2", "centre's_charge": 0.99, "centre's_neighbours": [{"atoms": "Ge2–Si4", "group": "SiH₃(O), which leaves", "length_ang": 3.164, "bond_order": 0, "charge": 1.01}, {"atoms": "Ge2–O1", "group": "OH", "length_ang": 1.811, "bond_order": 0.77, "charge": -0.84, "hydrogen_bonds_accepted": 1}, {"atoms": "Ge2–Si3", "group": "SiH₃", "length_ang": 2.396, "bond_order": 0.95, "charge": 0.44}, {"atoms": "Ge2–O5", "group": "O(Si)", "length_ang": 1.834, "bond_order": 0.67, "charge": -0.96, "hydrogen_bonds_accepted": 1}, {"atoms": "Ge2–H15", "group": "H", "length_ang": 1.537, "bond_order": 0.92, "charge": -0.09}]}], "barrier": {"at_25_C_kJ_per_mol": {"ωB97M-V": 81.1, "PBE0-D3(BJ)": 66.3, "r²SCAN-D4": 54.7, "LC-ωPBE-D3(BJ)": 99.4, "ωB97M-V in C-PCM": 83.5}, "range_over_the_methods_kJ_per_mol": 44.7, "that_range_as_percent_of_ωB97M-V's_barrier": 55, "by_ωB97M-V_it_runs": "from the separate reactants to saddle 2", "its_parts_by_ωB97M-V_kJ_per_mol": {"energy_in_a_vacuum": 20.6, "the_continuum": 0.4, "zero_point_energy": 3.7, "thermal_enthalpy": -2.2, "minus_T_times_entropy": 58.5}, "the_same_rise_by_the_structures'_B3LYP-D4_kJ_per_mol": 58.5}, "rates": [{"celsius": 25, "barrier_by_ωB97M-V_kJ_per_mol": 81.1, "log10_of_the_rate_per_second_with_1_mol_per_L_of_etchant_with_its_parts_together": {"ωB97M-V": -1.4, "PBE0-D3(BJ)": 1.2, "r²SCAN-D4": 3.2, "LC-ωPBE-D3(BJ)": -4.6, "ωB97M-V in C-PCM": -1.8}}, {"celsius": 80, "barrier_by_ωB97M-V_kJ_per_mol": 92.2, "log10_of_the_rate_per_second_with_1_mol_per_L_of_etchant_with_its_parts_together": {"ωB97M-V": -0.8, "PBE0-D3(BJ)": 1.4, "r²SCAN-D4": 3.1, "LC-ωPBE-D3(BJ)": -3.5, "ωB97M-V in C-PCM": -1.1}}], "another_path": {"mechanism": "oxidation in several steps", "points": ["the reactants' complex", {"point": "saddle 3", "what": "Between the two ends of its descents, Si4–O5 forms, H14 moves from O1 to O13, H26 moves from O12 to F10, H27 moves from F10 to O1 and H29 moves from O5 to O12.", "unstable_mode_per_cm": "70i", "that_mode_mostly_changes": ["Si4–O5"], "free_energy_at_25_C_kJ_per_mol": {"ωB97M-V": 74.6, "PBE0-D3(BJ)": 66.9, "r²SCAN-D4": 63.0, "LC-ωPBE-D3(BJ)": 72.6, "ωB97M-V in C-PCM": 77.6}, "energy_without_thermal_terms_by_ωB97M-V_kJ_per_mol": 15.5, "centre": "Ge2", "centre's_charge": 0.45, "centre's_neighbours": [{"atoms": "Ge2–Si4", "group": "SiH₃(O), which leaves", "length_ang": 2.404, "bond_order": 0.93, "charge": 0.49}, {"atoms": "Ge2–O1", "group": "OH", "length_ang": 1.871, "bond_order": 0.67, "charge": -0.81, "hydrogen_bonds_accepted": 1, "angle_from_the_leaving_atom": 114}, {"atoms": "Ge2–Si3", "group": "SiH₃", "length_ang": 2.401, "bond_order": 0.98, "charge": 0.43, "angle_from_the_leaving_atom": 114}, {"atoms": "Ge2–H15", "group": "H", "length_ang": 1.547, "bond_order": 0.95, "charge": -0.07, "angle_from_the_leaving_atom": 113}], "other_changing_bonds": [{"atoms": "O1–H14", "length_ang": 1.42, "bond_order": 0.25}, {"atoms": "Si4–O5", "length_ang": 2.282, "bond_order": 0.17}, {"atoms": "O5–H29", "length_ang": 1.516, "bond_order": 0.2}, {"atoms": "F10–H26", "length_ang": 1.061, "bond_order": 0.49}, {"atoms": "O12–H26", "length_ang": 1.316, "bond_order": 0.33}, {"atoms": "O12–H29", "length_ang": 1.034, "bond_order": 0.65}, {"atoms": "O13–H14", "length_ang": 1.065, "bond_order": 0.58}]}, {"point": "intermediate 2", "what": "an intermediate with the bond whole", "molecules": "GeSi₂C₂H₁₁O₄⁻ + HF + H₃O⁺ + 2 H₂O", "free_energy_at_25_C_kJ_per_mol": {"ωB97M-V": 67.4, "PBE0-D3(BJ)": 60.9, "r²SCAN-D4": 53.2, "LC-ωPBE-D3(BJ)": 71.3, "ωB97M-V in C-PCM": 65.3}, "energy_without_thermal_terms_by_ωB97M-V_kJ_per_mol": 6.1, "centre": "Ge2", "centre's_charge": 0.42, "centre's_neighbours": [{"atoms": "Ge2–Si4", "group": "SiH₃(O), which leaves", "length_ang": 2.404, "bond_order": 0.9, "charge": 0.55}, {"atoms": "Ge2–O1", "group": "OH", "length_ang": 1.883, "bond_order": 0.65, "charge": -0.8, "hydrogen_bonds_accepted": 1, "angle_from_the_leaving_atom": 119}, {"atoms": "Ge2–Si3", "group": "SiH₃", "length_ang": 2.406, "bond_order": 0.98, "charge": 0.41, "angle_from_the_leaving_atom": 114}, {"atoms": "Ge2–H15", "group": "H", "length_ang": 1.549, "bond_order": 0.95, "charge": -0.09, "angle_from_the_leaving_atom": 109}], "imaginary_modes_counted_as_real_per_cm": ["11i"]}, {"point": "saddle 4", "what": "Between the two ends of its descents, H14 moves from O13 to O1.", "unstable_mode_per_cm": "466i", "that_mode_mostly_changes": ["O1–H14", "O13–H14"], "free_energy_at_25_C_kJ_per_mol": {"ωB97M-V": 61.8, "PBE0-D3(BJ)": 53.8, "r²SCAN-D4": 47.1, "LC-ωPBE-D3(BJ)": 63.2, "ωB97M-V in C-PCM": 65.2}, "energy_without_thermal_terms_by_ωB97M-V_kJ_per_mol": 10.0, "note": "By ωB97M-V, with the thermal terms, it lies under a neighbouring minimum, and so is no barrier from that side.", "centre": "Ge2", "centre's_charge": 0.4, "centre's_neighbours": [{"atoms": "Ge2–Si4", "group": "SiH₃(O), which leaves", "length_ang": 2.417, "bond_order": 0.88, "charge": 0.58}, {"atoms": "Ge2–O1", "group": "OH", "length_ang": 1.904, "bond_order": 0.62, "charge": -0.76, "hydrogen_bonds_accepted": 1, "angle_from_the_leaving_atom": 118}, {"atoms": "Ge2–Si3", "group": "SiH₃", "length_ang": 2.403, "bond_order": 0.98, "charge": 0.43, "angle_from_the_leaving_atom": 113}, {"atoms": "Ge2–H15", "group": "H", "length_ang": 1.548, "bond_order": 0.96, "charge": -0.07, "angle_from_the_leaving_atom": 114}], "other_changing_bonds": [{"atoms": "O1–H14", "length_ang": 1.251, "bond_order": 0.38}, {"atoms": "O13–H14", "length_ang": 1.168, "bond_order": 0.46}], "other_imaginary_modes_counted_as_real_per_cm": ["14i"]}, "intermediate 1", "saddle 2", "the products' complex"], "barrier_at_25_C_kJ_per_mol": {"ωB97M-V": 81.1, "PBE0-D3(BJ)": 66.9, "r²SCAN-D4": 63.0, "LC-ωPBE-D3(BJ)": 99.4, "ωB97M-V in C-PCM": 83.5}}, "net_reaction": {"about": "That bond's reaction with the neutral reagent, between separate molecules in the continuum with no explicit water, each at 1 mol/L but for water, which is pure. The path's own products may differ from these, as by taking up water. Against eight measured equilibria, ωB97M-V's net reactions are 28 kJ/mol (109%) too favourable for the four in which HF replaces a borate's OH, and 6 (47%) off on average for the rest.", "smiles": "CC(=O)OO + [OH][GeH]([SiH3])[SiH3] >> CC(=O)O + [OH][GeH]([SiH3])[O][SiH3]", "free_energy_at_25_C_kJ_per_mol": {"ωB97M-V": -450.5, "PBE0-D3(BJ)": -426.2, "r²SCAN-D4": -431.3, "LC-ωPBE-D3(BJ)": -445.3, "CCSD(T)": -454.9, "ωB97M-V in C-PCM": -447.9}, "energy_without_thermal_terms_by_ωB97M-V_kJ_per_mol": -457.3}, "other_saddles_or_held_points": {"about": "These are the structures' own B3LYP-D4 energies, with no thermal terms, above the reactants' complex. None is on the paths above.", "list": [{"between": ["the products' complex", "intermediate 2"], "is_a_saddle": true, "energy_kJ_per_mol": 57.2, "changing_bonds_ang": ["Ge–Si 2.47", "Ge–O 2.71", "Si–O 1.81", "O–O 1.59"]}]}, "starts_in_the_search": 7142, "series": ["Ge(SiH₃)–SiH₃, with H or OH on the centre, in which what changes is the number of OH groups on the centre", "GeH(SiH₃)(OH)–SiH₃ with each etchant"], "structures_ang": {"the separate cluster": ["O -0.062 -1.923 1.148", "Ge 0.509 -0.267 0.570", "Si -1.205 1.333 1.089", "Si 1.058 -0.444 -1.761", "H -0.868 -2.200 0.685", "H 1.766 -0.060 1.440", "H -2.443 0.994 0.341", "H -0.759 2.695 0.695", "H -1.500 1.316 2.546", "H -0.163 -0.792 -2.533", "H 1.589 0.853 -2.253", "H 2.079 -1.503 -1.968"], "the reactants' complex": ["O -0.225 0.628 0.719", "Ge 1.196 0.933 1.932", "Si 2.869 1.946 0.545", "Si 1.620 -1.242 2.848", "O -0.277 1.713 -2.808", "O 0.743 0.816 -2.358", "C 0.295 -0.437 -2.119", "C 1.410 -1.324 -1.662", "O -0.867 -0.764 -2.257", "F -1.249 2.406 -0.593", "O -2.268 -0.767 1.209", "O -1.789 -2.796 -0.570", "O -3.610 1.216 -0.154", "H -1.022 0.015 0.989", "H 0.595 1.915 2.959", "H 2.240 3.007 -0.278", "H 3.488 0.921 -0.328", "H 3.899 2.538 1.434", "H 0.385 -1.767 3.479", "H 2.693 -1.106 3.864", "H 2.061 -2.151 1.763", "H -0.684 2.036 -1.929", "H 1.403 -2.237 -2.274", "H 2.385 -0.827 -1.723", "H 1.208 -1.608 -0.618", "H -2.888 -0.157 0.736", "H -2.174 -1.553 0.615", "H -0.623 1.433 0.186", "H -2.572 -3.235 -0.936", "H -1.473 -2.196 -1.280", "H -3.987 0.939 -1.003", "H -2.783 1.706 -0.386"], "saddle 1": ["O -2.088 0.792 0.371", "Ge -0.803 2.062 -0.308", "Si -1.826 2.720 -2.380", "Si 1.471 1.277 -0.362", "O 0.566 -0.646 -0.405", "O 1.599 -1.643 -0.433", "C 1.625 -2.421 0.657", "C 2.733 -3.430 0.578", "O 0.843 -2.318 1.588", "F -3.044 -0.606 -1.458", "O -0.941 -1.294 -2.287", "O 0.204 1.681 3.390", "O -1.109 -0.493 2.318", "H -1.716 0.210 1.149", "H -0.985 3.155 0.769", "H -1.201 3.994 -2.817", "H -1.592 1.682 -3.413", "H -3.285 2.922 -2.194", "H 2.125 0.777 0.872", "H 2.063 0.879 -1.663", "H 1.961 2.729 -0.322", "H -0.272 -1.031 -1.505", "H 3.299 -3.350 -0.358", "H 2.294 -4.435 0.668", "H 3.403 -3.274 1.437", "H -1.960 -1.009 -1.931", "H -2.511 0.189 -0.338", "H -0.905 -2.260 -2.390", "H 1.155 1.592 3.216", "H -0.076 2.412 2.816", "H -0.612 0.238 2.761", "H -0.415 -1.101 1.973"], "intermediate 1": ["O -2.151 0.769 0.362", "Ge -0.815 2.024 -0.322", "Si -1.858 2.809 -2.341", "Si 1.480 1.278 -0.431", "O 0.702 -0.497 -0.338", "O 1.735 -1.514 -0.325", "C 1.603 -2.390 0.679", "C 2.678 -3.436 0.628", "O 0.714 -2.347 1.512", "F -3.019 -0.878 -1.477", "O -0.845 -1.368 -2.281", "O 0.293 1.608 3.350", "O -1.163 -0.478 2.311", "H -1.773 0.207 1.164", "H -0.976 3.082 0.795", "H -1.053 3.941 -2.865", "H -1.884 1.720 -3.348", "H -3.245 3.269 -2.076", "H 2.266 0.995 0.802", "H 2.126 0.928 -1.727", "H 1.787 2.798 -0.499", "H -0.229 -1.033 -1.555", "H 3.415 -3.235 -0.158", "H 2.198 -4.411 0.448", "H 3.171 -3.476 1.611", "H -2.058 -1.138 -1.865", "H -2.524 0.133 -0.309", "H -0.688 -2.324 -2.351", "H 1.224 1.474 3.108", "H 0.012 2.362 2.807", "H -0.628 0.236 2.740", "H -0.497 -1.110 1.952"], "saddle 2": ["O -1.959 1.513 0.114", "Ge -0.357 2.446 -0.519", "Si 0.113 3.755 1.445", "Si 1.697 1.386 -1.423", "O 0.737 0.011 -0.756", "O 1.507 -1.384 -0.773", "C 1.694 -1.855 0.448", "C 2.428 -3.171 0.432", "O 1.306 -1.311 1.475", "F -3.151 0.451 -1.765", "O -1.380 -1.148 -1.856", "O -1.937 -2.663 0.171", "O -1.286 -0.457 1.707", "H -1.732 0.764 0.753", "H -1.056 3.295 -1.609", "H 1.387 4.494 1.261", "H -0.980 4.721 1.727", "H 0.250 2.829 2.598", "H 2.914 1.121 -0.604", "H 1.815 0.903 -2.826", "H 1.943 2.890 -1.683", "H -0.580 -0.642 -1.516", "H 2.874 -3.388 -0.546", "H 1.703 -3.961 0.686", "H 3.203 -3.150 1.212", "H -2.203 -0.442 -1.864", "H -2.509 1.103 -0.660", "H -1.591 -1.820 -1.119", "H -1.773 -1.972 0.856", "H -1.274 -3.351 0.338", "H -0.313 -0.616 1.648", "H -1.488 -0.354 2.650"], "the products' complex": ["O -1.673 0.671 1.521", "Ge -1.038 1.991 0.456", "Si -2.473 2.377 -1.423", "Si 2.111 1.780 0.245", "O 0.565 1.353 -0.165", "O 0.109 -2.388 0.815", "C 1.303 -2.090 0.757", "C 2.216 -2.513 -0.354", "O 1.880 -1.345 1.678", "F -3.156 -0.794 -0.218", "O -1.450 -1.994 -1.353", "O 0.299 -0.257 -2.396", "O 0.097 -0.364 3.293", "H -2.228 0.043 1.005", "H -0.673 3.124 1.428", "H -2.301 1.285 -2.407", "H -3.871 2.439 -0.935", "H -2.085 3.676 -2.025", "H 2.288 1.766 1.717", "H 3.030 0.815 -0.398", "H 2.412 3.148 -0.250", "H -0.856 -1.342 -1.825", "H 3.137 -2.949 0.060", "H 2.504 -1.619 -0.930", "H 1.714 -3.230 -1.014", "H -2.403 -1.329 -0.753", "H -0.579 0.018 2.674", "H -0.881 -2.323 -0.613", "H -0.048 0.307 -3.103", "H 0.416 0.344 -1.623", "H 0.441 0.392 3.794", "H 1.192 -0.991 2.344"], "saddle 3": ["O -2.008 0.914 0.255", "Ge -0.825 2.068 -0.622", "Si -0.840 3.984 0.823", "Si 1.368 1.146 -0.970", "O 0.214 -0.821 -0.887", "O 1.156 -1.889 -1.056", "C 1.258 -2.684 0.002", "C 2.258 -3.780 -0.207", "O 0.605 -2.538 1.031", "F -3.499 -0.440 -1.577", "O 0.874 0.895 3.084", "O -1.545 -1.201 -2.691", "O -0.907 -0.587 1.898", "H -1.392 0.023 1.173", "H -1.562 2.394 -1.943", "H -0.252 3.634 2.143", "H -0.037 5.083 0.226", "H -2.230 4.464 1.039", "H 2.054 0.535 0.196", "H 1.734 0.617 -2.305", "H 2.064 2.501 -1.015", "H 1.646 0.929 2.495", "H 2.692 -3.755 -1.214", "H 1.760 -4.746 -0.034", "H 3.055 -3.671 0.546", "H -2.654 -0.812 -2.100", "H -2.589 0.429 -0.375", "H 0.581 1.818 3.156", "H -0.800 -1.073 -1.986", "H -1.584 -2.152 -2.881", "H -0.234 0.003 2.378", "H -0.362 -1.289 1.418"], "intermediate 2": ["O -1.400 1.684 0.839", "Ge -0.201 2.521 -0.348", "Si -1.597 3.501 -2.046", "Si 1.646 1.262 -1.232", "O 0.802 -0.302 -0.318", "O 1.697 -1.435 -0.320", "C 2.144 -1.752 0.896", "C 3.122 -2.886 0.851", "O 1.790 -1.183 1.920", "F -3.203 0.321 -0.777", "O -2.047 -2.089 1.781", "O -1.505 -1.400 -0.847", "O -0.561 -0.067 2.395", "H -0.888 0.697 1.726", "H 0.337 3.647 0.570", "H -0.847 4.565 -2.762", "H -2.013 2.472 -3.034", "H -2.817 4.100 -1.442", "H 2.869 0.979 -0.431", "H 1.518 0.535 -2.525", "H 2.129 2.606 -1.836", "H -1.675 -2.933 2.081", "H 3.281 -3.254 -0.170", "H 2.746 -3.698 1.493", "H 4.076 -2.533 1.274", "H -2.509 -0.418 -0.860", "H -2.129 1.252 0.349", "H -1.903 -2.067 0.808", "H -1.453 -1.917 -1.666", "H -0.600 -0.967 -0.706", "H 0.355 -0.366 2.111", "H -1.164 -0.875 2.224"], "saddle 4": ["O -2.091 0.934 0.247", "Ge -0.833 2.071 -0.617", "Si -0.784 3.930 0.904", "Si 1.362 1.168 -1.072", "O 0.483 -0.558 -0.765", "O 1.433 -1.649 -0.856", "C 1.173 -2.643 -0.007", "C 2.151 -3.768 -0.158", "O 0.240 -2.638 0.785", "F -3.426 -0.558 -1.568", "O 0.997 0.754 2.835", "O -1.368 -1.370 -2.466", "O -1.082 -0.565 1.854", "H -1.583 0.140 1.070", "H -1.621 2.482 -1.886", "H -0.083 3.555 2.160", "H -0.071 5.080 0.290", "H -2.169 4.351 1.244", "H 2.269 0.889 0.080", "H 1.804 0.672 -2.406", "H 1.810 2.637 -1.286", "H 1.604 0.867 2.084", "H 2.940 -3.535 -0.884", "H 1.598 -4.663 -0.485", "H 2.592 -3.983 0.827", "H -2.548 -0.946 -1.977", "H -2.639 0.421 -0.392", "H 0.779 1.659 3.111", "H -0.654 -1.054 -1.830", "H -1.326 -2.339 -2.457", "H -0.329 -0.042 2.267", "H -0.629 -1.301 1.355"]}, "run_times": ["search by a learned potential (OrbMol-v2) plus a model of solvation (32 atoms): 922 s on 32 vCPUs (AMD EPYC).", "convergence of saddles, with the descents to their ends, by B3LYP-D4 in C-PCM water, in PySCF, 5 runs (32 atoms): 593 to 1,420 s each on 16 vCPUs (AMD EPYC).", "relaxation of the lowest candidates by B3LYP-D4 in C-PCM water, in PySCF, 5 runs (32 atoms): 490 to 956 s each on 16 vCPUs (AMD EPYC).", "vibrations by B3LYP-D4 in C-PCM water, in PySCF, 9 runs (32 atoms): 849 to 1,248 s each on 32 vCPUs (AMD EPYC).", "def2-TZVPD single points in PySCF, in four functionals in SMD water, and in ωB97M-V also in C-PCM and a vacuum, 9 runs (32 atoms): 779 to 1,367 s each on 8 vCPUs (AMD EPYC, Intel Xeon).", "search by a learned potential (OrbMol-v2) plus a model of solvation, 3 runs (12 to 20 atoms): 15 to 1,059 s each on 16 vCPUs (AMD EPYC).", "relaxation of the lowest candidates by B3LYP-D4 in C-PCM water, in PySCF, 5 runs (8 to 20 atoms): 30 to 468 s each on 4 vCPUs (AMD EPYC).", "vibrations by B3LYP-D4 in C-PCM water, in PySCF, 3 runs (8 to 12 atoms): 50 to 249 s each on 4 vCPUs (AMD EPYC).", "vibrations by B3LYP-D4 in C-PCM water, in PySCF, 2 runs (13 to 20 atoms): 101 to 291 s each on 16 vCPUs (AMD EPYC, Intel Xeon).", "search by a learned potential (OrbMol-v2) plus a model of solvation, 2 runs (8 to 9 atoms): 22 to 279 s each on 4 vCPUs (AMD EPYC).", "def2-TZVPD single points in PySCF, in four functionals in SMD water, and in ωB97M-V also in C-PCM and a vacuum, 5 runs (8 to 20 atoms): 44 to 372 s each on 4 vCPUs (AMD EPYC)."]}